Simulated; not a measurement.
{"formula": "HfMoAs4", "space_group": "Cm", "property": "optical response and colour of a metal", "method": {"name": "r²SCAN", "program": "dft", "known_error": "In our tests on 21 metals, its reflectance near 633 nm missed the measured one by 4 percentage points in the median, but by 19 to 28 in copper, TiN and AuAl₂, and in an earlier test by 38 in VN."}, "notes": ["The spectrum is that of independent particles, without local fields or spin–orbit coupling. The free electrons' damping isn't calculated, but taken as 0.1 eV. The transitions between bands are smeared by 0.1 eV, and their lifetimes, which would smooth peaks and dips, are left out.", "A reflectance is a flat surface's at normal incidence, and the colour is that of its mirror reflection in daylight. They and ε are means over polarisations. The film is free-standing and has that mean ε, and the sunlight is AM1.5G. The sphere is far smaller than the wavelength, and a value for a range is a mean over photon energy."], "caution": "The crystal's structure or ground state is in some doubt; see the notes after the results.", "structure": {"cell": {"a": 9.368, "b": 3.405, "c": 7.903, "beta": 119.11}, "sites": [["Hf", "2a", 0, 0, 0], ["Mo", "2a", 0.3138, 0, 0.3946], ["As", "2a", 0.0083, 0, 0.6559], ["As", "2a", 0.2894, 0, 0.7102], ["As", "2a", 0.5651, 0, 0.3084], ["As", "2a", 0.7617, 0, 0.11]], "relaxed_in": "r²SCAN", "starting_structure": "a guess, made by putting other elements into another crystal's structure, and relaxing or resizing it with learned potentials"}, "values": {"unscreened_plasma_energy_of_free_electrons_eV": null, "polarisation_of_plasmon_and_onset": "none, as they are those of the mean ε", "lowest_plasmon_eV": null, "interband_onset_eV": null, "reflectance_percent": {"450 nm": 49, "550 nm": 50, "633 nm": 51, "650 nm": 51}, "permittivity_at_633_nm": {"ε1": 18, "ε2": 22}, "interband_ε2": {"0.5 eV": 24, "0.75 eV": 19, "1 eV": 16, "1.25 eV": 15, "1.5 eV": 17, "2 eV": 22, "3 eV": 21, "5 eV": 14}, "colour_CIELAB": {"L*": 76, "a*": 1, "b*": 1, "C*": 1}, "sunlight_absorbed_by_an_opaque_piece_percent": 50, "daylight_through_a_10_nm_film_percent": 19, "width_of_hyperbolic_range_eV": 0.0, "absorption_of_a_small_sphere_in_water_um2_per_um3": {"400 to 700 nm": 7.7, "700 to 1350 nm": 2.5}, "mean_interband_ε2_from_800_to_2500_nm": 17}, "ground_state": {"method": "r²SCAN", "program": "dft", "energy_above_hull_meV_per_atom": 33, "magnetic_order": "none"}, "notes_on_the_results": {"notes": ["In this method it is a semimetal, whose few free carriers depend on how the Fermi level is smeared. Their plasma energy comes out about 0.3 eV (0.4 at 19° from c, 0.3 along b and 0.1 at 10° from a), which is too rough to count as a value, and the plasmon gets none either.", "Up to 8 eV, the mean ε₂ of the transitions between bands has local peaks of 24 at 0.5 eV and 22 at 1.9 eV. It is already over 1 at 0.3 eV, the lowest energy that is looked at, so no onset is given.", "At 633 nm, depending on the polarisation, the reflectance runs from 48 to 54%, a contrast of 7 points by the unrounded values.", "The absorption of a small sphere of it in water has no strong, clear peak between 0.5 and 5 eV, but rises to 36 μm² per μm³ by 5 eV. The sphere's plasmon needs ε₁ near −3.5 and a small ε₂.", "From 4.01 eV to 4.53 eV, ε₁ is negative for one polarisation and positive for another. But to count as hyperbolic it has to be larger in size than ε₂ in both, and no such range is 0.05 eV wide. Within that stretch it comes nearest at 4.35 eV, where ε is −2.6 + 20i at 11° from a and 2.6 + 20i at 40° from c.", "The remaining notes are on the crystal's structure and ground state.", "The ground state's bands, in r²SCAN, touch or overlap only slightly, and that functional can close a real gap."]}, "run_times": {"this_property": ["r²SCAN single point with independent-particle optics (6 atoms, 300 k-points, 93 bands, k·p interpolation between the k-points): 1.7 min on 4 vCPUs (AMD EPYC)."]}}